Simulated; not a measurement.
{"formula": "TlGaNpBr6", "space_group": "P4_2nm", "property": "relaxed structure and formation energy", "method": {"name": "r²SCAN+U (U = 1 eV on Np)", "program": "dft", "known_error": "On 18 oxides and halides of Np and Pu in our tests, each left out of the fit of its elements' energies, it missed measured formation enthalpies by 0.04 eV per atom on average, but, partly against estimated enthalpies, it put some halides 0.05 to 0.27 too low."}, "notes": ["A learned potential took the relaxation's first steps, and DFT finished it. No distortion of lower symmetry was looked for, except any that an order of spins or orbitals brings, so the crystal may be unstable against one.", "The values with spin–orbit coupling rest on a further run, with no atom moved and the spins started along c. All the others leave it out.", "The hull is built from a list of measured and predicted phases of these elements, in the same method. Most of those were relaxed by a learned potential and then loosely by DFT, which in a few left the potential's cell as it was.", "The energies of the metals with a U, and of O₂, F₂ and Cl₂, each have a shift that is fitted to measured formation enthalpies.", "In our tests on halides, partly against estimated enthalpies, the method favoured trivalent Np too much, by up to 0.25 eV per atom, which bears on the energy above the hull.", "A label such as Br1 counts that element's sites, in the structure's order.", "Our list of phases has no other structure of this formula, so none was compared.", "The moments on neptunium are the spins alone, without the orbital moment, which opposes the spin and is usually as large or larger. The real moments on neptunium, and their order, may be quite different, or they may vanish.", "Neptunium has no stable isotope, so this crystal is radioactive.", "Its gap is called direct or indirect in the zone of the magnetic cell, which is twice as large as the crystal's primitive cell and folds its bands.", "The formation energy isn't corrected for spin–orbit coupling.", "In our tests on NpO₂ and PuO₂, the gap in r²SCAN+U was 0.9 to 1.4 eV too narrow (against the measured gaps in McCleskey et al., J. Appl. Phys. 113, 013515, 2013).", "r²SCAN+U can choose the wrong magnetic order, or give one to a crystal that really has none."], "caution": "Some of these results are doubtful; see the notes after them.", "values": {"formation_energy_eV_per_atom": -1.239, "energy_above_hull_meV_per_atom": 180, "band_gap_eV": 1.19, "gap_is_direct": true, "least_direct_gap_eV": 1.19, "density_g_per_cm3": 4.62, "volume_Å3_per_atom": 39.53, "magnetic_order": "antiferromagnetic", "kind_of_order_is_decided_in_this_method": true, "net_moment_μB_per_formula_unit": 0.0, "band_gap_with_spin_orbit_eV": 1.13, "dimensions_of_bonding": 3, "is_polar": true, "nearest_neighbours_Å": {"Np–Br": 2.76, "Ga–Br": 2.92, "Tl–Br": 3.26}, "neighbours": {"Tl": "6 Br (2 at 3.26, 2 at 3.29 and 2 at 3.31 Å) [TlBr₆ octahedron, angles 75 to 95°]", "Ga": "6 Br (2 at 2.92, 2 at 3.19 and 2 at 3.27 Å) [GaBr₆ octahedron, uneven bonds, angles 78 to 95°]", "Np": "6 Br (2 at 2.76, 2 at 2.78 and 2 at 2.80 Å) [NpBr₆ octahedron, angles 83 to 93°]", "Br1": "1 Np at 2.80 Å, 1 Ga at 2.92 Å and 1 Tl at 3.31 Å", "Br2": "1 Np at 2.78 Å, 1 Ga at 3.19 Å and 1 Tl at 3.26 Å", "Br3": "1 Np at 2.76 Å, 1 Ga at 3.27 Å and 1 Tl at 3.29 Å"}, "lowest_mixture_of_other_formulas": [{"formula": "TlGaBr3", "space_group": "P2_1/c", "share_of_atoms": 0.556, "formation_energy_eV_per_atom": -0.975, "structure_is_from": "Alexandria"}, {"formula": "NpBr3", "space_group": "P6_3/m", "share_of_atoms": 0.444, "formation_energy_eV_per_atom": -1.975, "structure_is_from": "the Materials Project"}], "energy_above_that_mixture_meV_per_atom": 180}, "structure": {"cell": {"a": 7.299, "c": 13.356}, "sites": [["Tl", "2a", 0, 0, 0], ["Ga", "2a", 0, 0, 0.3342], ["Np", "2a", 0, 0, 0.6616], ["Br", "4c", 0.1792, 0.1792, 0.5037], ["Br", "4c", 0.1932, 0.1932, 0.8067], ["Br", "4c", 0.2332, 0.2332, 0.168]], "relaxed_in": "r²SCAN+U (U = 1 eV on Np)", "before_relaxation": {"source": "a calculated one from the Alexandria database", "space_group": "P4_2nm", "cell": {"a": 7.313, "c": 13.568}, "sites": [["Tl", "2a", 0, 0, 0], ["Ga", "2a", 0, 0, 0.3372], ["Np", "2a", 0, 0, 0.6641], ["Br", "4c", 0.1781, 0.1781, 0.5081], ["Br", "4c", 0.1927, 0.1927, 0.8077], ["Br", "4c", 0.2328, 0.2328, 0.1712]]}}, "notes_on_the_results": {"notes": ["Through its 6 Br, Tl shares edges with 1 Ga and 1 Np, and corners with 4 Ga and 4 Np. Through its 6 Br, Ga shares edges with 1 Tl and 1 Np, and corners with 4 Tl and 4 Np. Through its 6 Br, Np shares edges with 1 Tl and 1 Ga, and corners with 4 Tl and 4 Ga.", "The formation energy is relative to hcp Tl, α-Ga, Np's fitted energy and solid Br₂.", "The spins lie 7.3 Å or more apart and hardly couple, so they would be paramagnetic at all but the lowest temperatures.", "Occupations of the f shells' natural orbitals, out of 1 for each spin, with U = 1 eV on Np: Np, majority 1.00 × 3, 0.18, 0.16 × 2, 0.00 and minority 0.10, 0.09 × 2, 0.03, 0.02 × 2, 0.00. These 5f orbitals are found without spin–orbit coupling, which would mix them, so the real states are combinations of them.", "The electrons with a U may settle in several states, and this is the lowest that a search found in this cell."]}, "run_times": {"relaxation_and_ground_state": ["The learned potential PET-OMat, first guess at the structure, which DFT may not use (18 atoms): 10 s on 4 vCPUs (AMD EPYC).", "r²SCAN+U single point, 7 runs (spin-polarised): from 54 s (18 atoms, 8 k-points, light settings) to 2.2 min (36 atoms, 4 k-points, light settings) on 4 vCPUs (Intel Xeon), summing to 11 min.", "r²SCAN+U single point, 6 runs (36 atoms, spin-polarised, light settings): from 24 s to 36 s (both of those: 9 k-points) on 16 vCPUs, summing to 2.9 min.", "r²SCAN+U search for the lowest filling of the orbitals, 2 runs (4 k-points, spin-polarised, light settings): 77 s (36 atoms) and 5.6 min (18 atoms) on 4 vCPUs (Intel Xeon).", "r²SCAN+U relaxation, 6 runs (spin-polarised): from 2.6 min (18 atoms, 16 k-points, 8 steps) to 9.7 min (36 atoms, 32 k-points, 2 steps) on 16 vCPUs (Intel Xeon), summing to 33 min.", "r²SCAN+U single point with band energies, 3 runs (36 atoms, spin-polarised): from 2.3 min (9 k-points, bands at 8 k-points) to 4.6 min (32 k-points, bands at 17 k-points) on 16 vCPUs (Intel Xeon), summing to 11 min.", "r²SCAN+U+SOC single point with band energies (36 atoms, 9 k-points, bands at 8 k-points): 9.4 min on 32 vCPUs (Intel Xeon).", "Together these used 19 vCPU-hours."]}}